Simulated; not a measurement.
{"formula": "Sr13Pd2", "space_group": "P-1", "property": "orbital make-up of the electronic states", "method": {"name": "r²SCAN, with Löwdin's projections of the states", "program": "our DFT code", "known_error": "In our tests on 61 crystals, our DFT code and VASP agreed within 0.05 eV on a centre and 1 point on a share nine times in ten, but another choice of orbitals often changes a share by 10 to 60% of itself, and typically moves a centre by 0.1 eV, or by 0.3 for an early metal's d and 0.7 for a metal's p."}, "notes": ["Our DFT code projects the states on free atoms' orbitals, made orthogonal by Löwdin's method, and our own script averages over energy, so counts and shares are approximate."], "caution": "Some of these results are doubtful; see the notes after them.", "structure": {"cell": {"a": 7.517, "b": 9.689, "c": 11.468, "alpha": 65.02, "beta": 83.59, "gamma": 82.67}, "sites": [["Sr", "1a", 0, 0, 0], ["Sr", "2i", 0.0801, 0.8492, 0.6941], ["Sr", "2i", 0.1464, 0.697, 0.3825], ["Sr", "2i", 0.2319, 0.5345, 0.0787], ["Sr", "2i", 0.3065, 0.381, 0.7688], ["Sr", "2i", 0.3808, 0.2299, 0.4663], ["Sr", "2i", 0.4686, 0.0744, 0.1561], ["Pd", "2i", 0.1922, 0.115, 0.7318]], "relaxed_in": "r²SCAN", "starting_structure": "a calculated one from the Open Quantum Materials Database"}, "values": {"filled_shells": null, "shares_at_the_fermi_level_percent": null}, "ground_state": {"method": "r²SCAN", "program": "our DFT code", "energy_above_hull_meV_per_atom": 0, "magnetic_order": "ferromagnetic", "kind_of_order_is_decided_in_this_method": false}, "notes_on_the_results": {"notes": ["A run for this analysis departs from the ground state's: a moment differs by 1.51 μB. So one of the two isn't converged, or they are in different states. For that reason its figures, which follow, don't count as the crystal's values. Filled states per atom, of the shells that this analysis covers, with their centre, and in brackets their mean energies around the 10% and the 90% mark: Pd 4d, 9.7 electrons at −3.08 eV (−3.13 to −3.00). Energies are from the Fermi level, and states are counted down to −12 eV. A shell may have gaps between its marks, and a little weight in a distant band can pull either one far out.", "A run for this analysis departs from the ground state's: a moment differs by 1.51 μB. So one of the two isn't converged, or they are in different states. For that reason its figures, which follow, don't count as the crystal's values. States at the Fermi level, per eV and per atom of each element: Sr 4d 0.552 and Pd 4d 0.019. So the states there are 75% Sr 4d and 25% in other orbitals. The d shell of Sr is wide enough to take in part of its neighbours' states, so its share can be too high. All the states, of both spins, per eV and atom: 0.638 at the Fermi level. Below it they average 0.799 over 0.3 eV and 0.706 over 1.5 eV, and above it 0.914 and 1.439. Within 1.5 eV of the Fermi level, and averaged over about 0.1 eV, that density is highest (2.16) at +0.95 eV. It is lowest (0.49) at the lower end of that range.", "The remaining notes are on the crystal's structure and ground state.", "The magnetic order is undecided, since a rougher run with opposed spins, which are slight within the atomic spheres, ended near or below parallel spins and wasn't followed up. DFT often gives a metal weak moments that the real one lacks, so this one's may not be real."]}, "run_times": {"this_property": ["Our DFT code, r²SCAN single point with density of states, 8 runs (15 atoms, 504-point k-mesh for the density of states, spin-polarised): from 10 min (80 k-points) to 26 min (252 k-points) on 16 vCPUs (AMD EPYC), summing to 2.1 h.", "Of these, the runs added for the analysis of the shells (methods run: r²SCAN) used 18 vCPU-hours.", "Of these, the runs added for the analysis of the Fermi level (methods run: r²SCAN) used 15 vCPU-hours.", "A calculation may also rest on runs that weren't added for it."]}}